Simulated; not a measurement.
{"formula": "CsLaCo2Br8", "space_group": "R-3", "property": "effective masses", "method": {"name": "r²SCAN+U+rVV10 without spin–orbit coupling or phonons, as the bare bands' conductivity masses, averaged over each edge's carriers at 300 K", "program": "The DFT code and BoltzTraP2 26.3.1"}, "notes": ["A carrier's mass is the harmonic mean over directions.", "The distance to the next band is the least at one k-point, among the states within 0.1 eV of the edge.", "The moments are held in their order, which a real crystal may have lost at 300 K. Another order, even of nearly the same energy, can halve or double a heavy mass.", "Values are capped at 50 mₑ. A heavier mass is only rough, and the interpolation's noise can make it far too light.", "These masses can depend strongly on the U, and with the same U two codes differed by a quarter in one of our tests. Real carriers in such a crystal may hop as small polarons, which are left out.", "Coordinates of k are in the reciprocal axes of the conventional cell.", "The remaining notes are on the crystal's structure and ground state.", "In our tests on five chlorides and bromides, the gap in r²SCAN with a U was up to 1.5 eV too narrow.", "r²SCAN+U+rVV10 can choose the wrong magnetic order, or give one to a crystal that really has none."], "caution": "Some of these results are doubtful; see the notes after them.", "structure": {"cell": {"a": 6.853, "c": 29.368}, "sites": [["Cs", "3a", 0, 0, 0], ["La", "3b", 0, 0, 0.5], ["Co", "6c", 0, 0, 0.2534], ["Br", "6c", 0, 0, 0.3331], ["Br", "18f", -0.0119, 0.3449, 0.442]], "relaxed_in": "r²SCAN+U+rVV10 (U = 2.3 eV on Co)", "starting_structure": "a calculated one from the Alexandria database"}, "values": {"electron_mass_mₑ": "over 50", "electron_masses_by_direction_mₑ": {"in the ab plane": "over 50", "along c": "over 50"}, "electron_density_of_states_mass_mₑ": 21, "effective_density_of_conduction_states_at_300_K_per_cm3": 2.4e+21, "conduction_bottom_at": "zone-boundary point k = (0, 0, 1.5)", "distance_to_the_next_conduction_band_of_its_spin_eV": 0.2, "hole_mass_mₑ": 5.6, "hole_masses_by_direction_mₑ": {"in the ab plane": 3.9, "along c": "over 50"}, "hole_density_of_states_mass_mₑ": 8.7, "effective_density_of_valence_states_at_300_K_per_cm3": 6.4e+20, "valence_top_at": "near k = (0.67, −0.36, 0.5)", "distance_to_the_next_valence_band_of_its_spin_eV": 0.01}, "ground_state": {"method": "r²SCAN+U+rVV10", "program": "dft", "energy_above_hull_meV_per_atom": 75, "magnetic_order": "antiferromagnetic", "kind_of_order_is_decided_in_this_method": false}, "notes_on_the_results": {"notes": ["Electrons, whose edge lies at the zone-boundary point k = (0, 0, 1.5): 190 mₑ in the ab plane and 110 along c, with a harmonic mean of 150. Their density-of-states mass, with all bands and valleys, is 20.8 mₑ. At the edge's own wavevector, the next band of its spin lies 0.24 eV higher. Among the states within 0.1 eV of the edge, that vertical distance falls to about 0.20 eV.", "Holes, whose edge lies at a point near k = (0.67, −0.36, 0.5): 3.85 mₑ in the ab plane and 62 along c, with a harmonic mean of 5.60. Their density-of-states mass, with all bands and valleys, is 8.70 mₑ. At the edge's own wavevector, the next band of its spin lies 0.40 eV lower. Among the states within 0.1 eV of the edge, that vertical distance falls to about 0.01 eV.", "HSE06 puts the conduction bottom at zone-boundary point k = (0, 0.5, 1), so the electrons' masses may differ from these.", "The remaining notes are on the crystal's structure and ground state.", "The magnetic order is undecided, since the lowest states are too close to rank with confidence.", "The gap depends on the order: in r²SCAN+U+rVV10 and on the same k-points, another state, with a net moment of 6.0 μB per formula unit, has a gap that is 0.08 eV narrower."], "on_the_method": {"known_error": "We have no test on magnets or on bands as narrow as its electrons' and holes', whose masses depend strongly on the functional and the U, and whose real carriers often hop as small polarons."}}, "run_times": {"this_property": ["r²SCAN+U+rVV10 single point with band energies, 5 runs (12 atoms, 108 k-points, spin-polarised): from 17 s (bands at 1 k-point) to 84 s (bands at 320 k-points) on 16 vCPUs (Intel Xeon), summing to 4.0 min.", "BoltzTraP2, band interpolation and Boltzmann transport (12 atoms, 12 bands, 235 irreducible k-points): 9 s on 4 vCPUs (Intel Xeon).", "Together these used 65 vCPU-minutes."]}}